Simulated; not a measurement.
{"formula": "MgTaB4", "space_group": "P6/mmm", "property": "electric field gradients and quadrupole couplings", "method": {"name": "r²SCAN", "program": "our DFT code", "known_error": "In our tests on 74 crystals, 83 quadrupole couplings of various elements lay typically 10% from the measured ones, and within 25% four times in five, though small ones can be far off."}, "notes": ["The gradients are for atoms at rest. Vzz is the tensor's principal value of largest size. A coupling is the size of eQVzz/h, for the isotope's tabulated quadrupole moment Q (Stone, IAEA, INDC(NDS)-0833, 2021).", "Spin–orbit coupling is left out, which can move the gradients at and beside Ta. In our tests it moved some heavy elements' by next to nothing, and Bi's in Bi₂Se₃ by over half."], "caution": "Some of these results are doubtful; see the notes after them.", "values": {"sites": {"Mg": {"Vzz_1e21_V_per_m2": 0.33, "asymmetry": 0.0, "isotope": "25Mg", "quadrupole_coupling_size_MHz": 1.57, "highest_NQR_line_MHz": 0.47}, "Ta": {"Vzz_1e21_V_per_m2": 7.9, "asymmetry": 0.0, "isotope": "181Ta", "quadrupole_coupling_size_MHz": 606, "highest_NQR_line_MHz": 130}, "B": {"Vzz_1e21_V_per_m2": 0.68, "asymmetry": 0.0, "Vzz_axis": "along c", "isotope": "11B", "quadrupole_coupling_size_MHz": 0.666, "highest_NQR_line_MHz": 0.333}}}, "structure": {"cell": {"a": 3.038, "c": 7.02}, "sites": [["Mg", "1a", 0, 0, 0], ["Ta", "1b", 0, 0, 0.5], ["B", "4h", "1/3", "2/3", 0.2571]], "relaxed_in": "r²SCAN", "starting_structure": "a calculated one, made by putting other elements into a structure from the Materials Project or the Crystallography Open Database and relaxing it with the learned potential PET-OMat"}, "ground_state": {"method": "r²SCAN", "program": "our DFT code", "energy_above_hull_meV_per_atom": 36, "magnetic_order": "none"}, "repeats": [{"of": "a calculation of field gradients", "report": ["Electric field gradients at B, by VASP in r²SCAN, for the crystal at rest. Vzz is the tensor's principal value of largest size, in 10²¹ V/m², and η its asymmetry. C_Q is the size of eQVzz/h, for ¹¹B, which has spin 3/2 and Q = +40.59 mb. Every atom is held where it was in our DFT code's calculation of the field gradients.", "B: Vzz = +0.85 along c and η = 0, so ¹¹B has C_Q = 0.835 MHz and its NQR line at 0.418 MHz.", "Vzz at other sites: Mg +0.40, Ta +7.21.", "Spin–orbit coupling is left out, which can move the gradients at and beside Ta.", "In our tests in r²SCAN, gradients of under 10²¹ V/m² differed between the two codes by 0.09 × 10²¹ or more at one site in ten.", "The number of sites follows from the structure, which the repeat holds, so it isn't checked."]}], "notes_on_the_results": {"notes": ["By Löwdin's projections, B's p orbital along the axis of Vzz holds 0.99 electrons, and the two across it 0.91 each on average. These counts move charge from anions to cations, so they compare only between sites with like neighbours, and to about 0.03 electron. In our tests an imbalance of under 0.2 electron followed the gradient poorly.", "At Mg and Ta, a coarser mesh of k-points may change the gradient by up to a quarter, or by 0.04 × 10²¹ V/m² where it is small."]}, "run_times": {"this_property": ["Our DFT code, r²SCAN single point with electric field gradients, 2 runs (6 atoms): 12 s (3,969 k-points) and 28 s (8,748 k-points) on 4 vCPUs (Intel Xeon).", "Our DFT code, r²SCAN single point (6 atoms, 1,792 k-points): 12 s on 4 vCPUs (Intel Xeon).", "Together these used 3.5 vCPU-minutes."]}}